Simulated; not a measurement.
{"formula": "CaYPdAu", "space_group": "F-43m", "property": "plasma frequency and Fermi velocity", "method": {"name": "r²SCAN", "program": "The DFT code and BoltzTraP2 26.3.1", "known_error": "In our tests on 28 metals, its plasma frequencies missed the measured ones by 13% in the median and were mostly too high, most of all in the magnets Fe and FeSn, at 1.7 and 2.6 times the measured."}, "notes": ["BoltzTraP2 interpolated the bands from 84 irreducible k-points. The sums over the Fermi surface are at 300 K, without spin–orbit coupling. The plasma frequency is Drude's, unscreened. All electrons are taken to have one mean free path λ, which isn't calculated. Correlations that make electrons heavier are left out."], "structure": {"cell": {"a": 7.073}, "sites": [["Ca", "4a", 0, 0, 0], ["Y", "4b", 0.5, 0.5, 0.5], ["Pd", "4c", 0.25, 0.25, 0.25], ["Au", "4d", 0.75, 0.75, 0.75]], "relaxed_in": "r²SCAN", "starting_structure": "a calculated one from the Alexandria database"}, "values": {"plasma_frequency_eV": 6.14, "rms_fermi_velocity_1e5_m_per_s": 7.55, "resistivity_times_mean_free_path_1e-16_ohm_m2": 10.1}, "ground_state": {"method": "r²SCAN", "program": "dft", "energy_above_hull_meV_per_atom": 70, "magnetic_order": "none"}, "notes_on_the_results": {"notes": ["On their own k-mesh, these sums have 0.56 states per eV and atom at the Fermi level."]}, "run_times": {"this_property": ["r²SCAN single point with band energies, 3 runs (4 atoms, 8×8×8 k-mesh): from 16 s (bands at 35 k-points) to 28 s (bands at 320 k-points) on 4 vCPUs (Intel Xeon), summing to 67 s.", "BoltzTraP2, band interpolation and Boltzmann transport, 2 runs (4 atoms, 3 bands): 10 s (35 irreducible k-points) and 10 s (84 irreducible k-points) on 4 vCPUs (Intel Xeon).", "Together these used 5.8 vCPU-minutes."]}}